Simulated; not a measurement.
{"formula": "MgAl2Te3Se", "space_group": "P1", "property": "effective masses", "method": {"name": "r²SCAN+rVV10 without spin–orbit coupling or phonons, as the bare bands' conductivity masses, averaged over each edge's carriers at 300 K", "program": "The DFT code and BoltzTraP2 26.3.1", "known_error": "In our tests against HSE06 with spin–orbit coupling, r²SCAN's mean masses were 8% off for the electrons of 12 semiconductors and 13% off for the holes of nine, which were mostly too light."}, "notes": ["A carrier's mass is the harmonic mean over directions.", "The distance to the next band is the least at one k-point, among the states within 0.1 eV of the edge.", "Spin–orbit coupling on its heavy atoms can change the masses markedly.", "Coordinates of k are in the reciprocal axes of the conventional cell.", "The remaining notes are on the crystal's structure and ground state.", "The gap in r²SCAN+rVV10 is typically 20 to 30% too narrow, by our tests.", "With spin–orbit coupling a gap in r²SCAN+rVV10 is usually too narrow, so it needn't be nearer the real one than the gap without."], "structure": {"cell": {"a": 6.065, "b": 6.126, "c": 7.12, "alpha": 115.15, "beta": 113.92, "gamma": 90.99}, "sites": [["Mg", "1a", 0, 0, 0], ["Al", "1a", 0.5259, 0.5261, 0.0039], ["Al", "1a", 0.7603, 0.286, 0.5198], ["Te", "1a", 0.1463, 0.1438, 0.7357], ["Te", "1a", 0.4037, 0.8854, 0.2825], ["Te", "1a", 0.9043, 0.4293, 0.2813], ["Se", "1a", 0.6249, 0.6222, 0.7473]], "relaxed_in": "r²SCAN+rVV10", "starting_structure": "a calculated one from the Open Quantum Materials Database"}, "values": {"electron_mass_mₑ": 0.42, "electron_masses_by_direction_mₑ": {"at 2° from [110]": 0.28, "at 2° from [1−10]": 0.47, "at 2° from the normal to the ab plane": 0.74}, "electron_density_of_states_mass_mₑ": 0.48, "effective_density_of_conduction_states_at_300_K_per_cm3": 8.3e+18, "conduction_bottom_at": "Γ", "distance_to_the_next_conduction_band_eV": 0.33, "hole_mass_mₑ": 1.1, "hole_masses_by_direction_mₑ": {"at 7° from [011]": 0.61, "at 8° from [110]": 1.1, "at 17° from [1−11]": 4.8}, "hole_density_of_states_mass_mₑ": 4.8, "effective_density_of_valence_states_at_300_K_per_cm3": 2.7e+20, "valence_top_at": "near k = (0.04, −0.23, 0.3)", "distance_to_the_next_valence_band_eV": 0.01}, "ground_state": {"method": "r²SCAN+rVV10", "program": "dft", "energy_above_hull_meV_per_atom": 10, "magnetic_order": "none"}, "notes_on_the_results": {"notes": ["The valence band comes within 0.02 eV of its top at a point near k = (0.28, −0.05, 0.16) too."]}, "run_times": {"this_property": ["r²SCAN+rVV10 single point with band energies, 5 runs (7 atoms, 48 k-points): from 13 s (bands at 265 k-points) to 19 s (bands at 320 k-points) on 16 vCPUs (AMD EPYC), summing to 76 s.", "r²SCAN+rVV10 single point with band energies (7 atoms, 48 k-points, bands at 1 k-point): 16 s on 4 vCPUs (AMD EPYC).", "BoltzTraP2, band interpolation and Boltzmann transport (7 atoms, 7 bands, 667 irreducible k-points): 14 s on 4 vCPUs (AMD EPYC).", "Together these used 22 vCPU-minutes."]}}